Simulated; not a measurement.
{"formula": "FeCo2Pt", "space_group": "I-4m2", "property": "magnetic ground state among collinear orders", "method": {"name": "r²SCAN", "program": "dft", "known_error": "On metals of V to Ni other than oxides and halides in our tests, it told rightly whether a magnet has a net moment or is an antiferromagnet in 82 of 96, made strong magnets' net moments 14% too large on average, and gave moments to 13 of 22 that have no magnetic order. Its competing phases and elements may have used any of our builds. Put on one zero, their energies agreed within 0.13 meV per atom in nine of ten, but about one magnetic run in fifty ended in another state."}, "notes": ["The moments are spins alone, and a site's is that within a sphere whose radius is about 0.4 of its atom's shortest bond.", "A label such as Co1 counts that element's sites, in the structure's order.", "The values with spin–orbit coupling rest on a further run, with no atom moved and the spins started along c. All the others leave it out.", "Moments that are too large can reverse the polarisation's sign, as they do in iron.", "r²SCAN puts the magnetic metals Cr, Fe and Co too low in energy beside many of their compounds, so one that has been made can seem unstable, most of all where that element is among its competing phases.", "In our tests r²SCAN made most magnetic metals' net moments too large, a few by over half. A weak moment can be several times too large, and even a large one may not be real."], "caution": "Some of these results are doubtful; see the notes after them.", "structure": {"cell": {"a": 3.68, "c": 7.323}, "sites": [["Fe", "2a", 0, 0, 0], ["Co", "2b", 0, 0, 0.5], ["Co", "2c", 0, 0.5, 0.25], ["Pt", "2d", 0, 0.5, 0.75]], "relaxed_in": "r²SCAN", "starting_structure": "a calculated one from the Alexandria database"}, "values": {"magnetic_order": "ferromagnetic", "kind_of_order_is_decided_in_this_method": true, "net_moment_μB_per_formula_unit": 7.11, "magnetisation_T": 1.67, "site_moments_μB": {"Fe": 3.13, "Co1": 2.05, "Co2": 1.95, "Pt": 0.37}, "spin_polarisation_at_fermi_level_percent": -61, "with_spin_orbit": {"sizes_of_spin_moments_μB": {"Fe": 3.12, "Co": 1.99, "Pt": 0.36}, "net_spin_moment_μB_per_formula_unit": 7.07}, "without_it_on_the_same_k_points": {"sizes_of_spin_moments_μB": {"Fe": 3.12, "Co": 2.0, "Pt": 0.37}, "net_spin_moment_μB_per_formula_unit": 7.09}, "list_of_orders": [{"order": "parallel spins", "energy_meV_per_magnetic_atom": 0}, {"order": "spins opposed in half of the Co2–Fe pairs at 2.59 Å and all of the Co1–Fe pairs at 3.65 Å", "energy_meV_per_magnetic_atom": 147}, {"order": "spins opposed in 1/4 of the Co2–Fe pairs at 2.59 Å and half of the Co1–Fe pairs at 3.65 Å", "energy_meV_per_magnetic_atom": 170}, {"order": "Co opposed to Fe (spins opposed in all of the Co2–Fe pairs at 2.59 Å and all of the Co1–Fe pairs at 3.65 Å)", "energy_meV_per_magnetic_atom": 283}]}, "ground_state": {"method": "r²SCAN", "program": "dft", "energy_above_hull_meV_per_atom": 71}, "notes_on_the_results": {"notes": ["By their coarse meshes of k-points, the list's energies can be several meV off.", "The polarisation is averaged over about 0.1 eV, and is negative since it favours the minority spin.", "This is the lowest state found from 15 collinear starts. The list's distances and energies, per Fe or Co atom, are from rougher runs with fewer k-points, on the structure relaxed from parallel spins. With the two compared states relaxed and with the full k-points, the best other state lies 134 meV per Fe or Co atom higher. The list leaves out further states, from +179 up."]}}